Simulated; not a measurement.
{"formula": "NbN2F5", "space_group": "Imm2", "property": "infrared spectrum", "method": {"name": "r²SCAN+rVV10, from the harmonic vibrations at Γ and the Born charges, with the response to a field in r²SCAN", "program": "dft", "known_error": "In our tests of r²SCAN on 200 measured infrared and Raman lines of 41 crystals, half of the frequencies were within 1.6% and nine in ten within 7%, soft ones worst, but no intensity was compared with a measurement."}, "notes": ["By symmetry, the optical modes are 4A2, seen in Raman spectra alone; and 6A1 + 6B1 + 5B2, seen in both Raman and infrared spectra.", "Only a few kinds of bond are examined in naming a mode's motion, so it may also stretch others.", "The lines are at their harmonic, transverse frequencies. Stability away from Γ wasn't calculated. Intensities are areas, averaged over directions and for a mole of the formula as it's written. A relative one has the largest as 100, and is null where symmetry forbids the line. Brackets give the direction of the field that is absorbed. Only the main shares of the kinetic energy are given.", "The remaining notes are on the crystal's structure and ground state.", "The gap of a halide in r²SCAN+rVV10 is typically 25 to 35% too narrow, by our tests."], "caution": "Some of these results are doubtful; see the notes after them.", "values": {"infrared_active_lines": 17, "strongest_line_cm-1": 669, "its_intensity_km_per_mol": 568, "total_intensity_km_per_mol": 1942, "highest_polar_longitudinal_frequency_cm-1": 2416, "lines": [{"frequency_cm-1": 61, "symmetry": "A2", "relative_intensity": null, "raman_active": true, "kinetic_energy": "F 99%"}, {"frequency_cm-1": 84, "symmetry": "A2", "relative_intensity": null, "raman_active": true, "kinetic_energy": "F 96%"}, {"frequency_cm-1": 87, "symmetry": "B1 (∥ a)", "relative_intensity": 0, "raman_active": true, "kinetic_energy": "N 77%"}, {"frequency_cm-1": 94, "symmetry": "A1 (∥ c)", "relative_intensity": 0, "raman_active": true, "kinetic_energy": "N 85%", "motion": "shifts N₂ groups"}, {"frequency_cm-1": 102, "symmetry": "B2 (∥ b)", "relative_intensity": 0, "raman_active": true, "kinetic_energy": "N 83%", "motion": "shifts N₂ groups"}, {"frequency_cm-1": 115, "symmetry": "B1 (∥ a)", "relative_intensity": 0, "raman_active": true, "kinetic_energy": "N 84%"}, {"frequency_cm-1": 149, "symmetry": "A2", "relative_intensity": null, "raman_active": true, "kinetic_energy": "N 95%", "motion": "turns N₂ groups"}, {"frequency_cm-1": 177, "symmetry": "B2 (∥ b)", "relative_intensity": 2, "raman_active": true, "kinetic_energy": "F 96%"}, {"frequency_cm-1": 184, "symmetry": "B2 (∥ b)", "relative_intensity": 0, "raman_active": true, "kinetic_energy": "F 95%"}, {"frequency_cm-1": 188, "symmetry": "B1 (∥ a)", "relative_intensity": 2, "raman_active": true, "kinetic_energy": "F 77%, N 19%"}, {"frequency_cm-1": 192, "symmetry": "B1 (∥ a)", "relative_intensity": 0, "raman_active": true, "kinetic_energy": "F 95%"}, {"frequency_cm-1": 199, "symmetry": "A1 (∥ c)", "relative_intensity": 28, "raman_active": true, "kinetic_energy": "F 66%, Nb 31%"}, {"frequency_cm-1": 247, "symmetry": "B1 (∥ a)", "relative_intensity": 7, "raman_active": true, "kinetic_energy": "F 85%"}, {"frequency_cm-1": 249, "symmetry": "B2 (∥ b)", "relative_intensity": 7, "raman_active": true, "kinetic_energy": "F 82%, Nb 17%"}, {"frequency_cm-1": 307, "symmetry": "A1 (∥ c)", "relative_intensity": 0, "raman_active": true, "kinetic_energy": "F 100%"}, {"frequency_cm-1": 557, "symmetry": "A1 (∥ c)", "relative_intensity": 93, "raman_active": true, "kinetic_energy": "F 89%", "motion": "stretches Nb–F"}, {"frequency_cm-1": 636, "symmetry": "A2", "relative_intensity": null, "raman_active": true, "kinetic_energy": "F 100%", "motion": "stretches Nb–F"}, {"frequency_cm-1": 669, "symmetry": "B1 (∥ a)", "relative_intensity": 100, "raman_active": true, "kinetic_energy": "F 72%, Nb 28%", "motion": "stretches Nb–F"}, {"frequency_cm-1": 669, "symmetry": "B2 (∥ b)", "relative_intensity": 95, "raman_active": true, "kinetic_energy": "F 72%, Nb 28%", "motion": "stretches Nb–F"}, {"frequency_cm-1": 714, "symmetry": "A1 (∥ c)", "relative_intensity": 5, "raman_active": true, "kinetic_energy": "F 97%", "motion": "stretches Nb–F"}, {"frequency_cm-1": 2416, "symmetry": "A1 (∥ c)", "relative_intensity": 0, "raman_active": true, "kinetic_energy": "N 100%", "motion": "stretches N–N"}]}, "structure": {"cell": {"a": 7.185, "b": 8.498, "c": 4.198}, "sites": [["Nb", "2a", 0, 0, 0], ["N", "4c", 0.4239, 0, 0.4026], ["F", "2a", 0, 0, 0.4517], ["F", "8e", 0.1786, 0.152, 0.912]], "relaxed_in": "r²SCAN+rVV10", "starting_structure": "a calculated one from the Alexandria database"}, "ground_state": {"method": "r²SCAN+rVV10", "program": "dft", "energy_above_hull_meV_per_atom": 61, "magnetic_order": "none"}, "notes_on_the_results": {"notes": ["The second strongest line, at 669 cm⁻¹, is 95% as strong as the strongest, so a small error could make them change places.", "The Born charges, as means over directions and each element's atoms, are 4.93 for Nb, 0.01 for N and −0.99 for F. A line's dipole needn't follow from the mean Born charges, since their principal values run from −2.76 to −0.36 for F.", "The stiffness against its softest strain is too small, or too uncertain, to tell whether the structure is mechanically stable."]}, "run_times": {"this_property": ["r²SCAN+rVV10 finite-difference Γ-point phonons with their ground state (8 atoms, 80 k-points): 57 s on 16 vCPUs (Intel Xeon).", "r²SCAN DFPT permittivity and Born charges with their ground state (8 atoms, 80 k-points, further k-points of its own for the field's response): 24 s on 4 vCPUs (Intel Xeon).", "Together these used 17 vCPU-minutes."]}}